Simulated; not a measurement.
{"formula": "Mn2Ti3Nb(PO4)6", "space_group": "R3", "property": "relaxed structure and formation energy", "method": {"name": "r²SCAN+U (U = 1.7 eV on Mn and 1.4 eV on Ti)", "program": "dft", "known_error": "On oxides and halides with a U in our tests, it missed measured formation enthalpies by 0.03 eV per atom and volumes by 1% on average. Its competing phases and elements may have used any of our builds. Put on one zero, their energies agreed within 0.13 meV per atom in nine of ten, but about one magnetic run in fifty ended in another state."}, "notes": ["A learned potential took the relaxation's first steps, and DFT finished it. No distortion of lower symmetry was looked for, except any that an order of spins or orbitals brings, so the crystal may be unstable against one.", "The hull is built from a list of measured and predicted phases of these elements, in the same method. Most of those were relaxed by a learned potential and then loosely by DFT, which in a few left the potential's cell as it was.", "The energies of the metals with a U, and of O₂, F₂ and Cl₂, each have a shift that is fitted to measured formation enthalpies.", "A label such as Mn1 counts that element's sites, in the structure's order.", "Its gap is called direct or indirect in the zone of the magnetic cell, which is twice as large as the crystal's primitive cell and folds its bands.", "In our tests on oxides, the gap in r²SCAN with a U missed measured ones by 0.5 eV on average, and was about as often too wide as too narrow.", "r²SCAN+U can choose the wrong magnetic order, or give one to a crystal that really has none."], "caution": "Some of these results are doubtful; see the notes after them.", "values": {"formation_energy_eV_per_atom": -2.72, "energy_above_hull_meV_per_atom": 17, "band_gap_eV": 0.66, "gap_is_direct": true, "least_direct_gap_eV": 0.66, "density_g_per_cm3": 3.31, "volume_Å3_per_atom": 12.77, "magnetic_order": "antiferromagnetic", "kind_of_order_is_decided_in_this_method": false, "net_moment_μB_per_formula_unit": 0.0, "dimensions_of_bonding": 3, "is_polar": true, "nearest_neighbours_Å": {"P–O": 1.51, "Nb–O": 1.92, "Ti–O": 1.97, "Mn–O": 2.18}, "neighbours": {"Mn1 and Mn2": "6 O at 2.18 to 2.33 Å", "Ti1 and Ti2": "6 O at 1.97 to 2.11 Å [TiO₆ octahedron, angles 80 to 99°]", "Ti3": "6 O (3 at 1.97 and 3 at 2.07 Å) [TiO₆ octahedron, angles 82 to 98°]", "Nb": "6 O (3 at 1.92 and 3 at 2.04 Å) [NbO₆ octahedron, angles 80 to 95°]", "P1 and P2": "4 O at 1.51 to 1.58 Å", "O1, O3 and O6": "1 P at 1.51 Å and 1 Ti at 1.97 to 1.99 Å (P–O–Ti 151 to 154°)", "O2": "1 P at 1.57 Å and 1 Nb at 1.92 Å (P–O–Nb 158°)", "O4, O7 and O8": "1 P at 1.53 to 1.54 Å, 1 Ti at 2.07 to 2.11 Å and 1 Mn at 2.18 to 2.24 Å", "O5": "1 P at 1.58 Å, 1 Nb at 2.04 Å (P–O–Nb 135°) and 1 Mn at 2.33 Å"}, "shortest_distances_of_other_pairs_Å": {"Mn–Ti": 2.93, "Mn–Nb": 3.14}, "lowest_mixture_of_other_formulas": [{"formula": "TiPO4", "space_group": "Cmcm", "share_of_atoms": 0.5, "formation_energy_eV_per_atom": -2.883, "structure_is_from": "the Materials Project"}, {"formula": "Mn2P2O7", "space_group": "C2/m", "share_of_atoms": 0.306, "formation_energy_eV_per_atom": -2.459}, {"formula": "NbO(PO4)", "space_group": "P2_1/c", "share_of_atoms": 0.194, "formation_energy_eV_per_atom": -2.8, "structure_is_from": "the Materials Project"}], "energy_above_that_mixture_meV_per_atom": 17}, "structure": {"cell": {"a": 8.719, "c": 20.943}, "sites": [["Mn", "3a", 0, 0, 0.0045], ["Mn", "3a", 0, 0, 0.4995], ["Ti", "3a", 0, 0, 0.1444], ["Ti", "3a", 0, 0, 0.3555], ["Ti", "3a", 0, 0, 0.6414], ["Nb", "3a", 0, 0, 0.8546], ["P", "9b", -0.0012, 0.7037, 0.7467], ["P", "9b", 0.0001, 0.2935, 0.2494], ["O", "9b", -0.0105, 0.1927, 0.1893], ["O", "9b", 0.0066, 0.8158, 0.8066], ["O", "9b", -0.0054, 0.1979, 0.3104], ["O", "9b", 0.0242, 0.8343, 0.4232], ["O", "9b", 0.0129, 0.1801, 0.9197], ["O", "9b", 0.1387, 0.6714, 0.3544], ["O", "9b", 0.164, 0.6843, 0.744], ["O", "9b", 0.1636, 0.48, 0.2432]], "relaxed_in": "r²SCAN+U (U = 1.7 eV on Mn and 1.4 eV on Ti)", "before_relaxation": {"source": "a calculated one from the Materials Project", "space_group": "R3", "cell": {"a": 8.769, "c": 21.195}, "sites": [["Mn", "3a", 0, 0, 0], ["Mn", "3a", 0, 0, 0.4983], ["Ti", "3a", 0, 0, 0.1444], ["Ti", "3a", 0, 0, 0.3543], ["Ti", "3a", 0, 0, 0.6442], ["Nb", "3a", 0, 0, 0.8558], ["P", "9b", 0.0003, 0.7036, 0.7478], ["P", "9b", 0.0053, 0.2934, 0.2494], ["O", "9b", 0.0001, 0.1933, 0.1891], ["O", "9b", 0.002, 0.8024, 0.8088], ["O", "9b", 0.004, 0.1945, 0.309], ["O", "9b", 0.018, 0.833, 0.4202], ["O", "9b", 0.0192, 0.1901, 0.9213], ["O", "9b", 0.1394, 0.6677, 0.3558], ["O", "9b", 0.1671, 0.6846, 0.7438], ["O", "9b", 0.1691, 0.481, 0.2441]]}}, "notes_on_the_results": {"notes": ["Through its 6 O, Mn1 shares faces with 1 Ti and 1 Nb, and corners with 6 P. Through its 6 O, Mn2 shares faces with 2 Ti, and corners with 6 P. Through its 6 O, each Ti shares a face with 1 Mn, and corners with 6 P. Through its 6 O, Nb shares a face with 1 Mn, and corners with 6 P. Through its 4 O, each P shares corners with 2 Mn, 3 Ti and 1 Nb.", "The formation energy is relative to Mn's fitted energy, Ti's fitted energy, bcc Nb, black P (measured enthalpies usually start from red P or else from white P, which lies higher) and O₂'s fitted energy.", "No other structure of this formula was found to lie lower.", "The magnetic order is undecided, since the lowest states are too close to rank with confidence.", "Occupations of the d shells' natural orbitals, out of 1 for each spin, with U = 1.7 eV on Mn and 1.4 eV on Ti: Mn1, majority 1.00 × 2, 0.99 × 3 and minority 0.07 × 2, 0.04, 0.02 × 2; Mn2, majority 1.00 × 2, 0.99 × 3 and minority 0.07 × 2, 0.03, 0.02 × 2; Ti1, majority 0.96, 0.20 × 2, 0.11 × 2 and minority 0.19 × 2, 0.10 × 2, 0.07; Ti2, majority 0.97, 0.20 × 2, 0.10 × 2 and minority 0.19 × 2, 0.09 × 2, 0.06. Other sites are left out.", "The electrons with a U may settle in several states, and this is the lowest that a search found in this cell."]}, "run_times": {"relaxation_and_ground_state": ["The learned potential PET-OMat, first guess at the structure, which DFT may not use (36 atoms): 10 s on 4 vCPUs (Intel Xeon).", "r²SCAN+U single point, 2 runs (36 atoms, 3×3×3 k-mesh, spin-polarised): 46 to 54 s each on 4 vCPUs (AMD EPYC).", "r²SCAN+U single point, 2 runs (36 atoms, spin-polarised): 30 s (98 k-points) and 32 s (128 k-points) on 16 vCPUs (AMD EPYC).", "r²SCAN+U search for the lowest filling of the orbitals (36 atoms, 9 k-points, spin-polarised, light settings): 4.1 min on 4 vCPUs (AMD EPYC 9R45).", "r²SCAN+U search for the lowest filling of the orbitals (72 atoms, 4 k-points, spin-polarised, light settings): 22 s on 16 vCPUs (AMD EPYC).", "r²SCAN+U relaxation (36 atoms, 98 k-points, spin-polarised, 9 steps): 10 s on one H100 GPU.", "r²SCAN+U single point, 22 runs (spin-polarised): from 17 s (72 atoms, 16 k-points, light settings) to 3.4 min (72 atoms, 64 k-points) on 16 vCPUs (AMD EPYC), summing to 27 min.", "r²SCAN+U relaxation, 3 runs (spin-polarised): from 49 s (36 atoms, 50 k-points, 7 steps) to 5.6 min (72 atoms, 24 k-points, 7 steps) on 16 vCPUs (AMD EPYC), summing to 7.3 min.", "r²SCAN+U single point with band energies, 2 runs (72 atoms, 64 k-points, spin-polarised): 96 s (bands at 19 k-points) and 3.1 min (bands at 51 k-points) on 16 vCPUs (AMD EPYC).", "Together these used 11 vCPU-hours and 10 s of an H100."]}}